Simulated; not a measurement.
{"formula": "CdTe", "space_group": "P6_422", "property": "surface energy and band edges", "of": {"face": "(1 0 -1 2)", "termination": "CdTe, with CdTe at 0.52 Å and CdTe at 1.04 Å beneath it as cut"}, "method": {"name": "r²SCAN+rVV10 on a slab, with HSE06 for the band edges that are marked so", "program": "dft", "known_error": "In our tests on ten faces, ionisation energies were on average 0.4 eV off in HSE06 and 0.8 in r²SCAN, and up to 1.1 and 1.7 too low (MgO), and seven faces' affinities 0.3 and 0.4 eV off on average, and up to 0.9 and 1.2; the surface energy is untested."}, "notes": ["The cut breaks 6.8 Cd–Te (2.85 Å) bonds per nm², for the two new faces together.", "The slab is bare and stoichiometric. A learned potential (PET-OMat) chose its cut and starting positions, from which r²SCAN+rVV10 relaxed it, with its middle held. A reconstruction may have been missed.", "The values leave out spin–orbit coupling.", "The remaining notes are on the crystal's structure and ground state.", "A real form can lie above another if it is made at high pressure or temperature. DFT can also misrank two forms, as r²SCAN puts rutile above anatase, and hcp Co above bcc.", "Without spin–orbit coupling, a narrow gap in r²SCAN+rVV10 of a compound of Sb, Te, Hg or Tl can be too wide as well as too narrow."], "caution": "Some of these results are doubtful; see the notes after them.", "structure": {"cell": {"a": 4.526, "c": 10.426}, "sites": [["Cd", "3c", 0.5, 0, 0], ["Te", "3d", 0.5, 0, 0.5]], "relaxed_in": "r²SCAN+rVV10", "starting_structure": "a calculated one from the Materials Project", "slab": {"atoms": 42, "thickness_A": 21.9, "surface_cell": {"a": 4.53, "b": 13.04, "gamma": 90.0}}}, "values": {"surface_energy_J_per_m2": 0.34, "ionisation_energy_eV": 5.51, "electron_affinity_eV": 4.87, "ionisation_energy_hse06_eV": 5.69, "electron_affinity_hse06_eV": 4.77, "gap_at_face_eV": 0.64, "tensile_surface_stress_averaged_over_directions_N_per_m": 0.6, "outer_atoms_move_out_from_slab_middle_A": {"Cd": -1.0, "Te": 0.27}}, "measured": ["Measured on CdTe (F-43m): electron affinity 4.28 eV.", "Measured on CdTe (cubic, F-43m): electron affinity 4.28 eV.", "Measured on CdTe (F-43m): ionisation energy 5.7 eV.", "Measured on CdTe (phase not stated): ionisation energy 5.78 eV (photothreshold).", "Measured on CdTe (phase not stated): ionisation energy 5.78 eV (p-type, quoted as hole affinity)."], "ground_state": {"method": "r²SCAN+rVV10", "program": "dft", "energy_above_hull_meV_per_atom": 72, "magnetic_order": "none"}, "notes_on_the_results": {"notes": ["Relaxing moves Cd atoms by up to 1.2 Å, so the values are of a face that has rearranged, and may no longer end as it was cut.", "The remaining notes are on the crystal's structure and ground state.", "The crystal's relaxation began in space group P3_121 with 6 atoms in the primitive cell, and ended within 0.03 Å of the higher symmetry of space group P6_422.", "The crystal lies 72 meV per atom above another structure of this formula, a measured one (COD 9008840) in space group F-43m."]}, "run_times": {"this_property": ["The learned potential PET-OMat, first guess at the structure, which DFT may not use (6 atoms): 8 s on 4 vCPUs (AMD EPYC).", "The learned potential PET-OMat, screening and relaxations of candidate slabs, 3 runs (at most 128 atoms): from 58 s (1 face) to 5.9 min (13 faces) on 16 vCPUs (AMD EPYC), summing to 8.7 min.", "r²SCAN+rVV10 relaxation in a fixed cell, 5 runs (cell with vacuum): from 41 s (24 atoms, 15 k-points, 5 steps) to 8.1 min (96 atoms, 6 k-points, 8 steps) on 16 vCPUs (AMD EPYC), summing to 15 min.", "r²SCAN+rVV10 single point, 7 runs: from 17 s (12 atoms, 128 k-points) to 3.0 min (96 atoms, 8 k-points, cell with vacuum) on 16 vCPUs (AMD EPYC), summing to 7.6 min.", "r²SCAN+rVV10 single point, 2 runs (6 atoms): 25 s (189 k-points) and 29 s (231 k-points) on 4 vCPUs (AMD EPYC).", "r²SCAN+rVV10 single point with band energies, 2 runs (cell with vacuum): 2.0 min (42 atoms, 21 k-points, bands at 18 k-points) and 5.9 min (96 atoms, 8 k-points, bands at 10 k-points) on 16 vCPUs (AMD EPYC).", "r²SCAN+rVV10 single point with band energies, 2 runs (6 atoms, bands at 1 k-point): 6 s (144 k-points) and 9 s (72 k-points) on 4 vCPUs (AMD EPYC).", "HSE06 single point with band energies (6 atoms, 72 k-points, bands at 1 k-point): 29 s on 16 vCPUs (AMD EPYC).", "HSE06 single point (30 atoms, 8 k-points, cell with vacuum): 4.3 h on 16 vCPUs (AMD EPYC).", "Together these used 80 vCPU-hours.", "These runs were for 3 cuts of its faces together."]}}